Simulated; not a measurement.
{"formula": "Ba2SmReO6", "space_group": "Fm-3m", "property": "optical response and colour of a metal", "method": {"name": "r²SCAN", "program": "our DFT code", "known_error": "In our tests on 21 metals, its reflectance near 633 nm missed the measured one by 4 percentage points in the median, but by 19 to 28 in copper, TiN and AuAl₂, and in an earlier test by 38 in VN."}, "notes": ["The spectrum is that of independent particles, without local fields or spin–orbit coupling. The free electrons' damping isn't calculated, but taken as 0.1 eV. The transitions between bands are smeared by 0.1 eV, and their lifetimes, which would smooth peaks and dips, are left out.", "A reflectance is a flat surface's at normal incidence, and the colour is that of its mirror reflection in daylight. They and ε are means over polarisations. The film is free-standing and has that mean ε, and the sunlight is AM1.5G. The sphere is far smaller than the wavelength, and a value for a range is a mean over photon energy. The dip is the lowest clear local minimum from 390 to 750 nm, and its place is only rough.", "These are the figures of the magnetic order that is given, and can change much with that order. The plasma energy and colour can be far off if the moments are false. Its magnetic order, with its orbitals, has less symmetry than the structure, and so adds to any difference between polarisations. Domains, or warmth, would average that part out. The 4f electrons of Sm are held in the core, so every transition from or to them is missing.", "The lowest plasmon is taken as the first energy at which ε₁ rises through zero with an ε₂ under 2, or under 5 if that zero is sharp. The strongest peak of energy loss can lie far higher.", "The remaining notes are on the crystal's structure and ground state.", "Sm is calculated as trivalent, with its 4f electrons held in the core, so their moment and levels are left out. Its PAW file is pslibrary's, regenerated with an added f projector that was set by agreement with VASP.", "Without a U, r²SCAN can turn an insulating oxide or halide with moments into a metal.", "The ground state's values with spin–orbit coupling are our DFT code's without it, plus the changes that VASP finds in r²SCAN, since our DFT code can't add it with our PAW files that hold 4f electrons in the core.", "The magnetic orders were compared without spin–orbit coupling, which is strong on Re, and can change which is lowest.", "r²SCAN can give a metal moments that are too large, or that the real one lacks, and can choose the wrong order."], "caution": "Some of these results are doubtful; see the notes after them.", "values": {"unscreened_plasma_energy_of_free_electrons_eV": 1.76, "polarisation_of_plasmon_and_onset": "in the direction in which the crystal conducts best", "lowest_plasmon_eV": 0.92, "interband_onset_eV": null, "width_of_clear_window_above_plasmon_eV": 0.26, "reflectance_percent": {"450 nm": 14, "550 nm": 10, "633 nm": 6, "650 nm": 5}, "permittivity_at_633_nm": {"ε1": 2.7, "ε2": 0.06}, "dip_in_reflectance": {"wavelength_nm": 690, "reflectance_percent": 2}, "interband_ε2": {"0.5 eV": 0.46, "0.75 eV": 0.04, "1 eV": 0.06, "1.25 eV": 5.6, "1.5 eV": 5.7, "2 eV": 0.01, "3 eV": 0.24, "5 eV": 4.4}, "colour_CIELAB": {"L*": 37, "a*": -4, "b*": -12, "C*": 13}, "sunlight_absorbed_by_an_opaque_piece_percent": 77, "daylight_through_a_10_nm_film_percent": 97, "width_of_hyperbolic_range_eV": null, "absorption_of_a_small_sphere_in_water_um2_per_um3": {"400 to 700 nm": 0.33, "700 to 1350 nm": 11}, "mean_interband_ε2_from_800_to_2500_nm": 2.9}, "structure": {"cell": {"a": 8.483}, "sites": [["Ba", "8c", 0.25, 0.25, 0.25], ["Sm", "4a", 0, 0, 0], ["Re", "4b", 0.5, 0.5, 0.5], ["O", "24e", 0.269, 0, 0]], "relaxed_in": "r²SCAN", "starting_structure": "a calculated one from the Materials Project"}, "ground_state": {"method": "r²SCAN", "program": "our DFT code", "energy_above_hull_meV_per_atom": 0, "magnetic_order_without_4f_moments": "antiferromagnetic"}, "notes_on_the_results": {"notes": ["The free electrons' plasma energy is 1.76 eV (2.1 at 35° from a, 2.1 at 45° from b and 0.4 at 55° from c). The plasmon is given for light polarised in the direction in which the crystal conducts best. With the transitions between bands, the lowest plasmon lies at 0.92 eV, where that polarisation's ε₁ rises through zero and ε₂, with the free electrons' part, is 0.59.", "Up to 8 eV, the mean ε₂ of the transitions between bands has local peaks of 13 at 1.4 eV, 3.0 at 3.7 eV and 4.8 at 4.6 eV. For light polarised in the direction in which the crystal conducts best, the ε₂ of the transitions between bands is already over 1 at 0.3 eV, the lowest energy that is looked at, so no onset is given. But it falls under 1 higher up. Counting only energies below 5 eV, it stays there longest from 1.60 eV, and that stretch ends at 3.53 eV. It stays under 1 from the plasmon up to 1.18 eV, which is a clear window of 0.26 eV.", "At 633 nm, depending on the polarisation, the reflectance runs from 4 to 7%, a contrast of 2 points by the unrounded values.", "Between 0.5 and 5 eV, a small sphere of it in water absorbs with its most prominent peak at 1.64 eV, where its cross-section for each volume is 51 μm² per μm³ and ε is −3.1 + 1.0i for the polarisation that absorbs most. The sphere's plasmon needs ε₁ near −3.5 and a small ε₂.", "From 0.3 eV, the lowest energy that is looked at, to 0.87 eV the crystal is hyperbolic: ε₁ is negative for one polarisation and positive for another, and in both larger in size than ε₂. The loss matters least at 0.60 eV, where ε is −9.0 + 2.4i at 40° from b and 7.8 + 0.14i at 55° from c. Its upper end is set by the negative ε₁, and just beyond it ε is −0.66 + 0.67i at 40° from a.", "Along the direction that has next to no free electrons, ε₁ is negative near 1.6 eV, just above a strong transition between bands. Local fields would move that resonance up, and its lifetime, which the smearing here gives no far tail, would weaken it. So a contrast, a colour or a hyperbolic range that rests on it is unreliable.", "The order of its spins splits polarisations that the structure makes alike, so its contrast between polarisations and any hyperbolic range may owe something to that order, and aren't given as values.", "The remaining notes are on the crystal's structure and ground state.", "The Re ions lie on a symmetry axis and, by a rough count from the net moment, may have their d level partly filled. Uniform strains that split it led to no clearly lower state, but no run started from a Jahn–Teller distortion that alternates from ion to ion. So r²SCAN could have missed a gap that needs such a distortion, or an order of the orbitals or charges."]}, "run_times": {"this_property": ["Our DFT code, r²SCAN single point with independent-particle optics (20 atoms, 320 k-points, 133 empty bands, spin-polarised): 2.7 h on 16 vCPUs (AMD EPYC)."]}}